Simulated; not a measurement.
{"series": "The resistance of the Σ79 (11 1 6)[11-2] symmetric tilt boundary in cubic conductors", "what_changes": "the conductor, and with it any crystal structure and the boundary's lowest form, such as which element lies on its plane", "about": "These values are gathered from the members' own records, and the series may have further members that aren't given here. A pair of members is compared in the methods that have both. The methods disagree on it if two put it in opposite orders, each by more than any stated margin, and it's otherwise too close to tell if one is within that margin. Signs are counted likewise. A percentage is null where the mean size is within the margin. Agreement between methods doesn't show that they're right.", "quantities": [{"quantity": "the specific resistance at 300 K, in fΩ m²", "methods_and_checks": [{"for": ["Mo (bcc)"], "about": "Landauer transmission from plane-wave DFT, in r²SCAN, PBEsol and LAK (the meta-GGA of Lebeda, Aschebrock and Kümmel), across one flat, ordered boundary that r²SCAN relaxed from potentials' proposals. The resistance leaves out the perfect crystals' ballistic one. This method missed its lab check. As a share of what measured polycrystals show for each boundary crossed, which is itself uncertain by up to twofold, the median resistance of clean coincidence boundaries was about 90% in Al, 20% in Cu and 20% in Ni. Against less certain measurements it was about 50% in Au and 80% in Mo. Aluminium's coherent twin resisted 9 times as much as in its one measurement, in each of two programs. Earlier studies by this method missed too, as real boundaries in bulk metals resisted more than the calculated ones."}, {"for": ["Ta (bcc)", "W (bcc)"], "about": "Landauer transmission from plane-wave DFT, in r²SCAN, PBEsol, LAK (the meta-GGA of Lebeda, Aschebrock and Kümmel) and PBEsol+SOC (with spin–orbit coupling), across one flat, ordered boundary that r²SCAN relaxed from potentials' proposals. The resistance leaves out the perfect crystals' ballistic one. This method missed its lab check. As a share of what measured polycrystals show for each boundary crossed, which is itself uncertain by up to twofold, the median resistance of clean coincidence boundaries was about 90% in Al, 20% in Cu and 20% in Ni. Against less certain measurements it was about 50% in Au and 80% in Mo. Aluminium's coherent twin resisted 9 times as much as in its one measurement, in each of two programs. Earlier studies by this method missed too, as real boundaries in bulk metals resisted more than the calculated ones."}], "members": [{"member": "Mo (bcc)", "r²SCAN": 0.848, "PBEsol": 0.825, "LAK": 0.878}, {"member": "Ta (bcc)", "r²SCAN": 0.821, "PBEsol": 0.767, "LAK": 0.892, "PBEsol+SOC": 0.779}, {"member": "W (bcc)", "r²SCAN": 1.3, "PBEsol": 1.22, "LAK": 1.52, "PBEsol+SOC": 1.46}], "agreement": {"margin": 0.02, "all methods": {"on_each_member's_sign": {"agree": 3, "disagree": 0}, "on_each_pair's_order": {"agree": 2, "disagree": 0, "too_close_to_tell": 1}}, "PBEsol against r²SCAN": {"on_each_member's_sign": {"agree": 3, "disagree": 0}, "on_each_pair's_order": {"agree": 3, "disagree": 0}, "mean_difference": -0.0523, "mean_absolute_difference_as_percent_of_the_mean_size": 5.3, "mean_absolute_difference_in_changes_between_members_as_percent_of_their_mean_size": 11.9}, "LAK against r²SCAN": {"on_each_member's_sign": {"agree": 3, "disagree": 0}, "on_each_pair's_order": {"agree": 2, "disagree": 0, "too_close_to_tell": 1}, "mean_difference": 0.107, "mean_absolute_difference_as_percent_of_the_mean_size": 10.8, "mean_absolute_difference_in_changes_between_members_as_percent_of_their_mean_size": 39.7}, "PBEsol+SOC against r²SCAN": {"on_each_member's_sign": {"agree": 2, "disagree": 0}, "on_each_pair's_order": {"agree": 1, "disagree": 0}, "mean_difference": 0.059, "mean_absolute_difference_as_percent_of_the_mean_size": 9.5, "mean_absolute_difference_in_changes_between_members_as_percent_of_their_mean_size": 42.2}}}]}